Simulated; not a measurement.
{"formula": "NaPtTeO6", "space_group": "P-31c", "property": "relaxed structure and formation energy", "method": {"name": "r²SCAN", "program": "dft", "known_error": "On oxides and halides in our tests, it missed measured formation enthalpies by 0.07 eV per atom and volumes by 1% on average. Its competing phases and elements may have used any of our builds. Put on one zero, their energies agreed within 0.13 meV per atom in nine of ten, but about one magnetic run in fifty ended in another state."}, "notes": ["A learned potential took the relaxation's first steps, and DFT finished it. No distortion of lower symmetry was looked for, except any that an order of spins or orbitals brings, so the crystal may be unstable against one.", "The values with spin–orbit coupling rest on a further run, with no atom moved and the spins started along c. All the others leave it out.", "The hull is built from a list of measured and predicted phases of these elements, in the same method. Most of those were relaxed by a learned potential and then loosely by DFT, which in a few left the potential's cell as it was.", "In our tests the cohesive energies of 22 transition metals missed by 0.4 eV per atom on average, and a compound carries its elements' errors in proportion.", "The states at the Fermi level are averaged over about 0.1 eV.", "The formation energy is relative to bcc Na, fcc Pt, trigonal Te and O₂ molecules.", "Our list of phases has no other structure of this formula, so none was compared.", "Without a U, r²SCAN can turn an insulating oxide or halide with moments into a metal.", "r²SCAN can give a metal moments that are too large, or that the real one lacks, and can choose the wrong order."], "caution": "Some of these results are doubtful; see the notes after them.", "structure": {"cell": {"a": 5.189, "c": 10.108}, "sites": [["Na", "2b", 0, 0, 0], ["Pt", "2c", "1/3", "2/3", 0.25], ["Te", "2d", "2/3", "1/3", 0.25], ["O", "12i", 0.005, 0.3693, 0.6446]], "relaxed_in": "r²SCAN", "before_relaxation": {"source": "a calculated one from the Alexandria database", "space_group": "P-31c", "cell": {"a": 5.263, "c": 10.409}, "sites": [["Na", "2b", 0, 0, 0], ["Pt", "2c", "1/3", "2/3", 0.25], ["Te", "2d", "2/3", "1/3", 0.25], ["O", "12i", 0.0045, 0.3695, 0.6458]]}}, "values": {"formation_energy_eV_per_atom": -1.011, "energy_above_hull_meV_per_atom": 43, "cohesive_energy_eV_per_atom": 3.91, "band_gap_eV": 0.0, "states_at_fermi_level_per_eV_per_atom": 0.46, "unenhanced_sommerfeld_coefficient_mJ_per_K2_per_mol_of_atoms": 1.1, "density_g_per_cm3": 6.22, "volume_Å3_per_atom": 13.09, "magnetic_order": "ferromagnetic", "kind_of_order_is_decided_in_this_method": false, "net_moment_μB_per_formula_unit": 1.0, "formation_energy_with_spin_orbit_eV_per_atom": -1.02, "band_gap_with_spin_orbit_eV": 0.0, "states_at_fermi_level_with_spin_orbit_per_eV_per_atom": 0.53, "dimensions_of_bonding": 3, "is_polar": false, "nearest_neighbours_Å": {"Te–O": 1.95, "Pt–O": 1.98, "Na–O": 2.4}, "neighbours": {"Na": "6 O at 2.40 Å [NaO₆ octahedron, angles 87 to 93°]", "Pt": "6 O at 1.98 Å [PtO₆ octahedron, angles 80 to 94°]", "Te": "6 O at 1.95 Å [TeO₆ octahedron, angles 81 to 93°]", "O": "1 Te at 1.95 Å, 1 Pt at 1.98 Å (Te–O–Pt 99°) and 1 Na at 2.40 Å"}, "shortest_distances_of_other_pairs_Å": {"Na–Pt": 3.92}, "lowest_mixture_of_other_formulas": [{"formula": "Na2Te2O7", "space_group": "Imma", "share_of_atoms": 0.611, "formation_energy_eV_per_atom": -1.382, "structure_is_from": "the Materials Project"}, {"formula": "PtO2", "space_group": "Pnnm", "share_of_atoms": 0.333, "formation_energy_eV_per_atom": -0.625, "structure_is_from": "the Materials Project"}, {"formula": "O2", "space_group": "C2/m", "share_of_atoms": 0.056, "formation_energy_eV_per_atom": -0.028, "structure_is_from": "the Materials Project"}], "energy_above_that_mixture_meV_per_atom": 43}, "notes_on_the_results": {"notes": ["Through its 6 O, Na shares corners with 6 Pt and 6 Te. Through its 6 O, Pt shares edges with 3 Te, and corners with 6 Na. Through its 6 O, Te shares edges with 3 Pt, and corners with 6 Na.", "The relaxed crystal is itself among the listed phases, one from Alexandria.", "The magnetic order is undecided, since the lowest states are too close to rank with confidence."]}, "run_times": {"relaxation_and_ground_state": ["The learned potential PET-MAD, first guess at the structure, which DFT may not use (18 atoms): 19 s on 4 vCPUs (AMD EPYC).", "r²SCAN single point, 6 runs (18 atoms): from 9 s (75 k-points, spin-polarised, light settings) to 42 s (108 k-points, spin-polarised, light settings) on 4 vCPUs, summing to 2.2 min.", "r²SCAN single point, 16 runs (spin-polarised): from 8 s (36 atoms, 48 k-points, light settings) to 2.7 min (36 atoms, 200 k-points) on 16 vCPUs, summing to 7.2 min.", "r²SCAN relaxation, 3 runs (18 atoms, spin-polarised): from 17 s (196 k-points, 6 steps) to 40 s (180 k-points, 10 steps) on 16 vCPUs (AMD EPYC), summing to 78 s.", "r²SCAN single point with band energies, 3 runs (18 atoms, 360 k-points, spin-polarised): from 38 s (bands at 284 k-points) to 57 s (bands at 80 k-points) on 16 vCPUs, summing to 2.2 min.", "r²SCAN single point with density of states (18 atoms, 108 k-points, 864-point k-mesh for the density of states, spin-polarised): 22 s on 16 vCPUs (AMD EPYC).", "r²SCAN+SOC single point with density of states (18 atoms, 108 k-points, 864-point k-mesh for the density of states): 75 s on 16 vCPUs (AMD EPYC).", "Together these used 3.5 vCPU-hours."]}}